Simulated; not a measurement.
{"material": "amorphous Sn₅₂Zn₃₂W₁₆ oxide", "nominal_atomic_percent": {"O": 64.79, "Sn": 18.31, "W": 5.63, "Zn": 11.27}, "how_its_cells_were_made": "The learned potential PET-MAD-S 1.6 cooled 6 melts of about 100 atoms (starting temperature 3100 to 3500 K) at 68 to 78 K/ps, with its pressure corrected to DFT's, to 45% of their starting temperature, and then to 300 K in a few ps. VASP, in r²SCAN+rVV10 without spin, then relaxed each glass's atoms and volume at 0 K. Springs kept the hot anions from pairing. So fast a quench leaves more disorder than a real glass has, and the composition may really crystallise or unmix.", "cell": "Number 3 of 6. One cell's values scatter about the glass's.", "atoms_in_the_cell": {"O": 65, "Sn": 18, "W": 6, "Zn": 11}, "structure": {"method": "A learned potential's quench, last relaxed in r²SCAN+rVV10 by our DFT code.", "cubic_cell_side_angstrom": 10.933, "positions_angstrom": {"O": [[9.4, 4.79, 5.77], [10.59, 7.57, 0.85], [4.35, 2.39, 3.1], [0.34, 4.62, 1.35], [6.79, 9.39, 7.28], [1.56, 2.84, 5.81], [6.3, 7.43, 9.59], [4.96, 6.18, 7.58], [1.22, 10.9, 6.39], [3.85, 9.7, 6.95], [9.02, 4.9, 0.12], [4.25, 1.76, 5.9], [0.09, 10.0, 0.84], [7.31, 6.31, 4.52], [0.22, 8.49, 8.84], [4.23, 4.4, 5.71], [5.04, 9.74, 10.34], [2.6, 7.16, 8.15], [6.44, 4.84, 9.91], [7.9, 6.68, 7.65], [8.88, 2.64, 9.4], [4.04, 1.7, 10.56], [1.97, 6.91, 2.44], [7.21, 1.71, 6.81], [7.27, 10.29, 0.91], [8.9, 4.56, 3.0], [0.88, 5.84, 10.02], [10.16, 2.4, 6.61], [1.27, 5.57, 5.95], [2.9, 9.75, 1.62], [5.56, 8.02, 5.3], [9.68, 1.31, 0.56], [5.76, 8.57, 2.49], [2.23, 4.31, 3.33], [8.7, 9.39, 9.89], [6.44, 2.47, 0.67], [6.92, 0.48, 9.4], [7.53, 1.34, 2.95], [8.32, 8.82, 5.08], [3.66, 9.89, 4.08], [10.83, 8.47, 6.01], [8.11, 7.23, 1.52], [0.62, 9.46, 3.52], [6.95, 4.35, 7.26], [1.16, 2.79, 10.22], [3.31, 4.3, 10.87], [2.98, 7.29, 5.42], [10.53, 2.1, 3.52], [6.79, 3.45, 4.67], [1.87, 1.49, 1.55], [6.35, 10.68, 4.79], [4.68, 3.26, 8.45], [5.1, 0.22, 1.95], [0.09, 0.34, 9.26], [2.57, 1.54, 8.47], [2.18, 1.26, 4.13], [10.15, 7.1, 3.62], [2.39, 8.14, 10.83], [10.17, 4.62, 8.33], [9.12, 10.79, 7.64], [8.93, 9.78, 2.76], [2.26, 4.27, 8.1], [9.66, 10.84, 4.99], [6.14, 4.72, 2.14], [4.6, 6.65, 1.08]], "Sn": [[4.43, 8.58, 0.95], [6.82, 10.27, 2.92], [0.69, 0.88, 0.11], [0.27, 1.26, 5.23], [3.27, 0.51, 2.69], [3.1, 5.67, 6.84], [9.7, 5.97, 1.73], [5.64, 2.95, 6.62], [7.82, 10.8, 6.12], [6.77, 9.33, 9.22], [1.21, 8.62, 1.78], [10.63, 4.13, 10.19], [0.41, 4.03, 6.9], [3.16, 3.02, 4.63], [6.25, 2.81, 2.68], [9.02, 0.62, 9.51], [5.75, 0.68, 0.09], [9.02, 9.0, 0.9]], "W": [[6.49, 5.94, 8.46], [10.08, 8.77, 4.48], [3.19, 2.9, 9.43], [8.11, 4.76, 4.59], [1.44, 7.42, 9.46], [4.01, 8.81, 5.44]], "Zn": [[5.09, 4.88, 0.45], [7.24, 7.73, 6.16], [7.7, 3.53, 10.67], [2.97, 0.58, 6.83], [9.38, 0.96, 2.51], [1.58, 6.14, 4.14], [8.56, 3.07, 7.5], [2.36, 5.25, 1.4], [0.87, 3.08, 2.52], [0.02, 10.04, 7.6], [6.36, 6.69, 2.34]]}}, "density": {"method": "The volume that VASP's r²SCAN+rVV10 gave after the learned potential's quench.", "known_error": "It was 4% from the measured density (root mean square) in 45 oxide glasses and dense films.", "g_per_cm3": 6.35}, "thermal_conductivity": {"method": "Calculated by the harmonic theory of Allen and Feldman, in r²SCAN+rVV10 without spin, by our plane-wave PAW DFT code. That relaxed the cell's atoms again at its volume, to 0.003 eV/Å, and found its force constants by perturbation theory, at 500 eV and Γ. They were interpolated to 4×4×4 wavevectors, with the long-ranged forces of the Born charges. A mode's diffusivity sums its couplings to the others by the heat flux, and we gave that sum's delta function a Gaussian's standard deviation of 1 meV, which is four spacings of the lower half of the modes. The modes have Bose–Einstein statistics, and the structure is frozen at every temperature. Anharmonicity, the long free paths of sound waves, any electrons' heat and a film's interfaces are left out.", "known_error": "It usually reads low, and it failed its check on films. For about 55 bulk oxide glasses at room temperature, it gave a median 0.8 of the measured value, and 0.65 to 1.1 for eight in ten. About a quarter of those were measured as diffusivities, which we multiplied by our own heat capacities. For 19 oxide and nitride films the median was 0.8 too, but that range was 0.5 to 1.6, and it predicted the changes between one laboratory's films no better than assuming none. In–Zn and In–Ga–Zn oxides read 0.45 to 0.75, and no oxide of Hf or Zr could be checked. Other temperatures are nearly unchecked, and the cold values can be much lower still, as Si₃N₄'s was at 100 K.", "at_300_k_w_per_m_k": 0.701, "along_x_y_and_z_at_300_k_w_per_m_k": [0.675, 0.747, 0.683], "by_temperature_w_per_m_k": {"100 K": 0.402, "150 K": 0.525, "200 K": 0.607, "250 K": 0.662, "300 K": 0.701, "400 K": 0.75, "500 K": 0.777, "600 K": 0.793}}, "dielectric_response": {"method": "Perturbation theory in r²SCAN+rVV10 by our DFT code, on a shifted 2×2×2 mesh, with the ions' part from the harmonic modes at Γ. One soft mode can dominate that part in a cell.", "known_error": "These weren't themselves checked against measurements. In 356 oxide cells both constants were a median 2% above those of a method in VASP, whose static constant erred by about 25% against measured oxides. That one was 1.6 to 1.8 times too high for five of nine films with much La or Zr, and only 0.4 to 0.6 of the four highest measured constants, those of Nb₂O₅, SrTa₂O₆, LaLuO₃ and a bismuth borate.", "electronic_dielectric_constant": 4.1, "static_dielectric_constant": 14.5, "mean_born_charges_e": {"O": -2.02, "Sn": 4.16, "W": 5.16, "Zn": 2.3}}, "run_times": ["r²SCAN+rVV10 relaxation, perturbation theory with a field and Allen–Feldman sums in our DFT code (100 atoms): 730 s on 16 vCPUs (AMD EPYC)."]}